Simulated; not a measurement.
{"formula": "Au4Sb", "space_group": "Imma", "property": "optical response and colour of a metal", "method": {"name": "r²SCAN", "program": "dft", "known_error": "In our tests on 21 metals, its reflectance near 633 nm missed the measured one by 4 percentage points in the median, but by 19 to 28 in copper, TiN and AuAl₂, and in an earlier test by 38 in VN."}, "notes": ["The spectrum is that of independent particles, without local fields or spin–orbit coupling. The free electrons' damping isn't calculated, but taken as 0.1 eV. The transitions between bands are smeared by 0.1 eV, and their lifetimes, which would smooth peaks and dips, are left out.", "A reflectance is a flat surface's at normal incidence, and the colour is that of its mirror reflection in daylight. They and ε are means over polarisations. The film is free-standing and has that mean ε, and the sunlight is AM1.5G. The sphere is far smaller than the wavelength, and a value for a range is a mean over photon energy.", "r²SCAN puts the filled d bands of Au too high, so any transitions from them begin too low, in a true metal by some tenths of an eV.", "The lowest plasmon is taken as the first energy at which ε₁ rises through zero with an ε₂ under 2, or under 5 if that zero is sharp. The strongest peak of energy loss can lie far higher. Over 8 eV ε₁ often grazes zero, so the plasmon can be many eV wide, and another zero could have counted. Its energy hasn't been tested against measurement.", "The remaining notes are on the crystal's structure and ground state.", "Another structure of this formula, one from Alexandria in space group I4/m, lies 27 meV per atom below the crystal."], "values": {"unscreened_plasma_energy_of_free_electrons_eV": 5.35, "least_unscreened_plasma_energy_over_polarisations_eV": 4.26, "polarisation_of_plasmon_and_onset": "along a", "lowest_plasmon_eV": 11.52, "interband_onset_eV": null, "reflectance_percent": {"450 nm": 61, "550 nm": 65, "633 nm": 64, "650 nm": 64}, "permittivity_at_633_nm": {"ε1": -8.7, "ε2": 23}, "interband_ε2": {"0.5 eV": 103, "0.75 eV": 61, "1 eV": 42, "1.25 eV": 34, "1.5 eV": 29, "2 eV": 23, "3 eV": 13, "5 eV": 5.4}, "plasmonic_quality_−ε1/ε2_at_633_nm": 0.37, "colour_CIELAB": {"L*": 84, "a*": -2, "b*": 2, "C*": 3}, "sunlight_absorbed_by_an_opaque_piece_percent": 31, "daylight_through_a_10_nm_film_percent": 19, "width_of_hyperbolic_range_eV": 0.0, "absorption_of_a_small_sphere_in_water_um2_per_um3": {"400 to 700 nm": 14, "700 to 1350 nm": 3.8}, "mean_interband_ε2_from_800_to_2500_nm": 49}, "structure": {"cell": {"a": 4.686, "b": 5.778, "c": 14.335}, "sites": [["Au", "4a", 0, 0, 0], ["Au", "4e", 0, 0.25, 0.3758], ["Au", "8h", 0, 0.0004, 0.8045], ["Sb", "4e", 0, 0.25, 0.5877]], "relaxed_in": "r²SCAN", "starting_structure": "a calculated one from the Alexandria database"}, "ground_state": {"method": "r²SCAN", "program": "dft", "energy_above_hull_meV_per_atom": 136, "magnetic_order": "none"}, "notes_on_the_results": {"notes": ["The free electrons' plasma energy is 5.35 eV (5.9 along a, 5.7 along b and 4.3 along c). The plasmon is given for light polarised along a, where the crystal conducts best. With the transitions between bands, the lowest plasmon lies at 11.52 eV, where that polarisation's ε₁ rises through zero and ε₂, with the free electrons' part, is 1.8.", "For light polarised along a, the ε₂ of the transitions between bands is already over 1 at 0.3 eV, the lowest energy that is looked at, so no onset is given. A clear window, in which it stays under 1 just above the plasmon, is looked for only where the plasmon lies under 5 eV.", "At 633 nm, depending on the polarisation, it reflects 60% along a, 66% along b and 65% along c, a contrast of 6 points.", "The absorption of a small sphere of it in water has no strong, clear peak between 0.5 and 5 eV, but rises to 92 μm² per μm³ by 5 eV. The sphere's plasmon needs ε₁ near −3.5 and a small ε₂."]}, "run_times": {"this_property": ["r²SCAN single point with independent-particle optics (10 atoms, 320 k-points, 160-point k-mesh for the optics, 150 bands, k·p interpolation between the k-points): 7.4 min on 4 vCPUs (Intel Xeon)."]}}